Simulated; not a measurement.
{"material": "amorphous SiO₂/largely crystalline HfO₂ with an oxide layer of 75% Ge and 25% Nb", "family": "dipole layers between amorphous silica and largely crystalline hafnia", "design": {"dopant": "Nb", "codopant": "Ge", "share": 75}, "added_cations_1e14_per_cm2": {"Ge": 5.44, "Nb": 1.81}, "method": "Learned potentials made this structure. NEP89 quenched the two films, and PET-MAD relaxed them, and then, with every mass set to 25 u, melted the middle of the stack at 5000 K, held it at 3200 K for 4.5 ps, cooled it to 1400 K in 9 ps and then to 100 K, and relaxed it. r²SCAN at 500 eV (PAW, Γ point, dipole correction) then relaxed it for up to 12 steps, towards 0.12 eV/Å. Atoms tagged 0 stayed where the potentials put them, and those tagged 2 moved as one body. The undoped stacks' and crystalline oxides' values were calculated beforehand in the DFT code, with the same PAW files. A threshold shift is the vacuum step of a blank, which is the same stack with a layer of HfO₂, less this stack's.", "check_against_measurements": "This method missed its check: for six elements, differences between mean shifts were 0.32 V off, where 0.25 was allowed and predicting no change gives 0.44. That supports a large change's direction, and not its size. The other quantities are unchecked. No measured shift was compared for Ge. No measured shift was compared for Nb.", "limits": "There is no silicon channel, gate metal or fixed charge, and the layer was put at the interface by hand. The potentials have no explicit long-range electrostatics. PET-MAD's energies favour large dipoles more than r²SCAN's do, so it probably exaggerates differences between layers. The slab's free faces can set its gap. The melt's height is fixed by an assumed volume for each oxide, which the added thickness mostly repeats.", "note": "This is one small glass. Its step scatters from glass to glass by 0.6 to 1.2 V, depending on the layer, so only the mean of many is a prediction. A state's shares are as the DFT code divides it among the atoms, and another division would give other shares.", "zero_of_the_shifts": "The blank only adds HfO₂ to HfO₂, which should shift nothing, yet its vacuum step lies 0.26 ± 0.05 V from that of the stack with no layer, for an unknown cause. So the zero of these shifts is unsure by about that much, and those from the blank were mostly more negative than the measured ones. This layer's mean shift is negative from the blank and positive from the stack with no layer, so the calculation doesn't show which way it moves a threshold.", "threshold_shift_of_all_cells_V": {"mean": -0.084, "standard_error": 0.078, "cells": 128, "mean_from_the_stack_with_no_layer": 0.18}, "r2SCAN": {"vacuum_step_hafnia_less_silica_eV": 0.59, "slab_gap_eV": 2.185, "highest_filled_state_shares": {"O": 0.95, "Si": 0.0, "Hf": 0.05, "Ge": 0.0, "Nb": 0.0}, "lowest_empty_state_shares": {"O": 0.49, "Si": 0.51, "Hf": 0.0, "Ge": 0.0, "Nb": 0.0}, "threshold_shift_V": -1.589, "largest_force_left_eV_per_angstrom": 0.181, "dopants": {"Ge": {"effective_coordination_number": 4.17, "oxygen_bond_angstrom": 1.774, "share_of_its_oxygens_on_Si": 0.09, "share_of_its_oxygens_on_Hf": 0.64}, "Nb": {"effective_coordination_number": 4.65, "oxygen_bond_angstrom": 1.916, "share_of_its_oxygens_on_Si": 0.33, "share_of_its_oxygens_on_Hf": 0.22}}, "Si_O_Si_bridges": 42, "oxygens_on_one_Si": 11, "O_O_bonds": 0}, "structure_from_the_learned_potentials": {"cell_angstrom": [10.5, 10.5, 30.0], "elements": "O O Si Si Si Si O Si O O O Si O O O O O O O O Si Si Si Si O O O O O O O Si O O O O O O Si O Si O O O Si Si Si Si O O Si Si Si O O O Si O O O O O O Si Si Si O O O O O O Hf O O O Hf O Hf O O Hf Hf O Hf O O O O Hf O Hf Hf O O O O O O O O O O O O O O O O Hf O O Hf Hf O Hf O O O O Hf Hf Hf O Hf Hf Hf Hf O O O O O O Hf O O O O Hf Hf O O Hf O O O O O O O Ge Ge O O O O Nb O O O O O O Ge Ge Ge Nb Ge", "tags": "0100001111100111010100100100001000100110110110111110111110110001001100001121112222212221222111221122212121111112122221121212122112112221121121211111111111111111111111111", "positions_angstrom": [[1.488, 1.186, 7.266], [3.27, 1.45, 10.084], [5.208, 3.607, 6.61], [2.001, 6.512, 8.831], [0.108, 1.765, 7.961], [2.524, 10.424, 7.04], [9.087, 4.666, 9.518], [9.134, 3.778, 18.709], [1.712, 10.237, 11.0], [2.327, 4.571, 14.16], [6.612, 3.517, 10.166], [10.142, 4.735, 8.261], [2.964, 9.984, 8.559], [9.469, 9.61, 10.908], [4.541, 9.645, 10.631], [6.094, 0.787, 15.042], [0.076, 7.246, 5.467], [3.211, 5.567, 16.448], [6.92, 10.474, 6.479], [0.172, 5.103, 15.941], [5.449, 0.636, 6.813], [6.545, 5.991, 6.752], [5.749, 5.875, 11.757], [3.738, 6.014, 6.475], [5.057, 3.62, 8.227], [4.855, 5.386, 10.459], [7.717, 6.801, 5.996], [5.443, 2.107, 6.134], [2.614, 6.814, 5.643], [1.752, 9.341, 6.109], [2.248, 7.483, 10.162], [5.653, 4.68, 9.29], [9.348, 0.839, 7.452], [1.266, 7.563, 7.835], [7.04, 9.158, 11.096], [9.539, 5.99, 7.44], [3.376, 6.123, 8.06], [5.418, 9.628, 13.164], [8.906, 5.478, 10.936], [9.103, 8.836, 6.582], [5.584, 8.994, 11.725], [0.47, 1.552, 9.509], [10.342, 3.314, 7.48], [8.872, 2.675, 11.631], [7.359, 2.381, 11.068], [9.23, 7.217, 6.396], [1.698, 1.372, 10.568], [7.074, 1.45, 13.881], [1.136, 2.414, 11.688], [9.311, 7.043, 10.771], [10.271, 3.241, 12.228], [4.172, 0.146, 9.438], [1.624, 8.683, 10.995], [7.368, 5.585, 11.548], [10.098, 4.834, 11.858], [0.716, 8.143, 12.152], [9.572, 8.245, 11.831], [7.96, 9.428, 8.676], [10.374, 3.157, 13.825], [7.638, 1.062, 10.143], [6.523, 4.466, 6.184], [3.907, 4.44, 6.047], [3.986, 0.092, 6.293], [8.039, 10.008, 10.186], [1.427, 7.761, 6.218], [8.323, 10.082, 7.25], [6.51, 1.936, 12.406], [5.344, 7.423, 11.823], [5.176, 6.732, 6.285], [1.083, 5.178, 8.871], [6.45, 5.825, 8.403], [5.37, 0.556, 8.432], [10.377, 1.209, 16.9], [2.116, 2.941, 20.769], [7.439, 4.253, 22.711], [8.464, 0.311, 16.44], [8.758, 9.328, 14.896], [5.635, 2.622, 20.333], [7.44, 8.034, 24.09], [0.444, 6.787, 22.508], [3.94, 4.258, 22.72], [5.69, 5.369, 22.994], [3.938, 8.036, 24.096], [7.32, 7.633, 18.42], [5.69, 0.125, 23.002], [0.44, 4.257, 22.72], [9.189, 1.488, 24.483], [1.446, 10.063, 17.274], [2.188, 1.492, 24.49], [3.939, 2.788, 24.114], [5.69, 1.49, 24.48], [7.359, 6.434, 20.155], [5.541, 9.456, 19.081], [1.943, 0.455, 20.885], [2.19, 9.185, 24.527], [2.189, 3.937, 24.533], [5.96, 5.877, 16.983], [5.13, 4.068, 15.297], [9.186, 3.933, 24.532], [0.442, 9.511, 22.71], [3.932, 1.539, 22.527], [3.79, 10.438, 19.151], [2.188, 6.742, 24.474], [7.045, 0.385, 18.708], [7.438, 1.535, 22.525], [0.401, 1.046, 18.809], [9.343, 7.623, 16.471], [5.717, 0.113, 20.877], [2.449, 8.112, 20.309], [7.24, 1.505, 20.433], [9.184, 0.595, 20.968], [3.928, 6.787, 22.51], [1.731, 9.767, 19.313], [0.441, 8.035, 24.095], [5.692, 9.181, 24.522], [2.19, 0.131, 23.008], [7.44, 9.508, 22.704], [0.884, 6.343, 18.345], [9.165, 2.834, 17.373], [3.938, 9.512, 22.71], [2.238, 4.185, 19.22], [0.439, 2.788, 24.115], [3.862, 1.714, 20.277], [9.191, 6.738, 24.462], [0.181, 1.976, 20.539], [9.19, 5.368, 22.994], [2.189, 5.375, 22.999], [4.044, 6.863, 20.446], [3.36, 2.728, 18.622], [5.693, 3.934, 24.533], [8.129, 5.039, 18.64], [0.06, 8.714, 19.673], [5.688, 6.74, 24.461], [0.441, 1.54, 22.528], [7.439, 2.786, 24.111], [5.754, 5.51, 20.882], [5.775, 7.957, 20.42], [9.188, 9.178, 24.52], [6.503, 2.514, 17.206], [0.547, 6.976, 20.327], [9.191, 0.125, 23.003], [3.152, 9.749, 14.998], [7.438, 6.781, 22.506], [5.06, 9.208, 15.075], [2.175, 5.61, 20.827], [7.974, 5.459, 15.858], [1.453, 7.601, 15.705], [8.739, 2.894, 20.044], [3.911, 5.422, 18.996], [4.263, 7.873, 18.245], [8.903, 8.177, 13.253], [1.644, 9.34, 15.707], [0.343, 6.659, 16.703], [9.246, 6.056, 20.819], [7.541, 2.862, 14.629], [8.221, 0.334, 13.69], [7.047, 8.268, 15.555], [6.851, 3.943, 16.009], [5.069, 5.175, 13.014], [4.434, 7.241, 14.781], [1.168, 2.463, 16.069], [5.551, 9.951, 16.983], [0.231, 3.847, 19.161], [0.142, 10.128, 15.142], [0.948, 3.842, 15.034], [4.354, 6.288, 17.534], [7.557, 6.98, 16.777], [3.973, 5.421, 14.617], [6.776, 0.772, 16.921]]}, "structure_after_r2SCAN": {"cell_angstrom": [10.5, 10.5, 30.0], "elements": "O O Si Si Si Si O Si O O O Si O O O O O O O O Si Si Si Si O O O O O O O Si O O O O O O Si O Si O O O Si Si Si Si O O Si Si Si O O O Si O O O O O O Si Si Si O O O O O O Hf O O O Hf O Hf O O Hf Hf O Hf O O O O Hf O Hf Hf O O O O O O O O O O O O O O O O Hf O O Hf Hf O Hf O O O O Hf Hf Hf O Hf Hf Hf Hf O O O O O O Hf O O O O Hf Hf O O Hf O O O O O O O Ge Ge O O O O Nb O O O O O O Ge Ge Ge Nb Ge", "tags": "0100001111100111010100100100001000100110110110111110111110110001001100001121112222212221222111221122212121111112122221121212122112112221121121211111111111111111111111111", "positions_angstrom": [[1.488, 1.186, 7.266], [3.279, 1.444, 10.086], [5.208, 3.607, 6.61], [2.001, 6.512, 8.831], [0.108, 1.765, 7.961], [2.524, 10.424, 7.04], [9.098, 4.684, 9.515], [8.681, 3.924, 18.666], [1.705, 10.24, 11.006], [2.401, 4.538, 14.148], [6.65, 3.526, 10.101], [10.142, 4.735, 8.261], [2.964, 9.984, 8.559], [9.481, 9.596, 10.887], [4.521, 9.574, 10.559], [5.968, 0.838, 14.903], [0.076, 7.246, 5.467], [2.973, 5.695, 16.33], [6.92, 10.474, 6.479], [0.042, 5.405, 15.622], [5.449, 0.636, 6.813], [6.545, 5.991, 6.752], [5.797, 5.86, 11.779], [3.738, 6.014, 6.475], [5.057, 3.62, 8.227], [4.88, 5.376, 10.475], [7.717, 6.801, 5.996], [5.443, 2.107, 6.134], [2.614, 6.814, 5.643], [1.752, 9.341, 6.109], [2.224, 7.486, 10.157], [5.653, 4.68, 9.29], [9.348, 0.839, 7.452], [1.266, 7.563, 7.835], [7.013, 9.399, 11.152], [9.539, 5.99, 7.44], [3.376, 6.123, 8.06], [5.188, 9.636, 13.095], [8.933, 5.482, 10.95], [9.103, 8.836, 6.582], [5.568, 9.019, 11.703], [0.485, 1.549, 9.502], [10.342, 3.314, 7.48], [8.892, 2.739, 11.645], [7.41, 2.413, 11.022], [9.23, 7.217, 6.396], [1.705, 1.372, 10.579], [7.004, 1.457, 13.799], [1.154, 2.425, 11.682], [9.29, 7.06, 10.8], [10.309, 3.275, 12.237], [4.172, 0.146, 9.438], [1.63, 8.684, 11.022], [7.409, 5.509, 11.568], [10.173, 4.86, 11.821], [0.713, 8.153, 12.172], [9.567, 8.261, 11.862], [7.96, 9.428, 8.676], [10.432, 3.221, 13.825], [7.785, 1.143, 10.05], [6.523, 4.466, 6.184], [3.907, 4.44, 6.047], [3.986, 0.092, 6.293], [8.072, 10.064, 10.178], [1.427, 7.761, 6.218], [8.323, 10.082, 7.25], [6.5, 1.942, 12.297], [5.543, 7.434, 11.73], [5.176, 6.732, 6.285], [1.083, 5.178, 8.871], [6.45, 5.825, 8.403], [5.37, 0.556, 8.432], [10.163, 1.383, 16.818], [1.627, 3.163, 20.735], [6.924, 4.475, 22.718], [8.26, 0.444, 16.428], [8.595, 9.389, 14.911], [5.213, 2.812, 20.346], [6.925, 8.256, 24.097], [-0.07, 7.009, 22.516], [3.425, 4.48, 22.728], [5.175, 5.591, 23.002], [3.423, 8.259, 24.103], [7.149, 7.769, 18.408], [5.175, 0.347, 23.01], [-0.075, 4.48, 22.728], [8.674, 1.71, 24.49], [1.252, 10.433, 17.238], [1.674, 1.715, 24.497], [3.424, 3.011, 24.121], [5.175, 1.712, 24.488], [6.883, 6.564, 20.057], [4.974, 9.738, 18.955], [1.403, 0.651, 20.861], [1.675, 9.407, 24.534], [1.675, 4.159, 24.541], [5.524, 6.329, 16.926], [5.236, 4.195, 15.376], [8.671, 4.155, 24.539], [-0.072, 9.734, 22.718], [3.417, 1.762, 22.534], [3.302, 10.776, 19.109], [1.673, 6.964, 24.481], [6.652, 0.482, 18.7], [6.923, 1.757, 22.532], [-0.1, 1.21, 18.745], [9.096, 7.759, 16.391], [5.214, 0.277, 20.854], [2.027, 8.337, 20.23], [6.772, 1.608, 20.441], [8.712, 0.765, 20.979], [3.413, 7.01, 22.517], [1.298, 9.982, 19.278], [-0.073, 8.257, 24.102], [5.177, 9.403, 24.529], [1.675, 0.353, 23.015], [6.925, 9.73, 22.711], [0.456, 6.36, 18.328], [8.762, 3.188, 17.183], [3.423, 9.734, 22.718], [1.749, 4.456, 19.192], [-0.076, 3.01, 24.122], [3.41, 2.004, 20.28], [8.676, 6.96, 24.47], [-0.274, 2.13, 20.518], [8.675, 5.591, 23.002], [1.674, 5.597, 23.006], [3.56, 7.04, 20.511], [2.971, 3.078, 18.647], [5.178, 4.157, 24.54], [7.61, 5.124, 18.656], [-0.357, 8.86, 19.484], [5.173, 6.963, 24.468], [-0.074, 1.762, 22.535], [6.925, 3.008, 24.118], [5.227, 5.742, 20.886], [5.214, 8.104, 20.085], [8.673, 9.4, 24.527], [6.229, 2.568, 17.148], [0.065, 7.182, 20.3], [8.676, 0.347, 23.011], [2.911, 9.882, 14.905], [6.923, 7.003, 22.514], [4.818, 9.31, 15.027], [1.684, 5.826, 20.823], [7.668, 5.62, 15.921], [1.302, 7.83, 15.944], [8.255, 2.943, 19.893], [3.353, 5.866, 18.879], [3.722, 8.388, 17.716], [8.88, 8.222, 13.274], [1.474, 9.54, 15.759], [0.076, 6.808, 16.662], [8.756, 6.286, 20.773], [7.57, 2.847, 14.525], [8.143, 0.342, 13.612], [6.817, 8.456, 15.519], [6.993, 3.868, 15.99], [5.096, 5.215, 13.034], [4.278, 7.338, 14.636], [0.942, 2.774, 16.218], [5.244, 10.175, 16.886], [-0.248, 3.975, 19.16], [-0.05, 10.28, 15.161], [0.943, 4.04, 15.027], [3.897, 6.698, 17.425], [7.184, 7.156, 16.762], [4.016, 5.47, 14.69], [6.564, 0.858, 16.896]]}, "run_times": ["melt and quench of 2 cells with the learned potential PET-MAD, 64 runs (169 atoms): 3,325 to 6,371 s each on 4 vCPUs (AMD EPYC, Intel Xeon).", "r²SCAN relaxation, 128 runs (169 atoms): 109 to 1,990 s each on 16 vCPUs (AMD EPYC, Intel Xeon).", "HSE06 single point, 4 runs (169 atoms): 419 to 728 s each on 16 vCPUs (AMD EPYC, Intel Xeon)."]}